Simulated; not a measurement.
{"formula": "ZrNiRuZn", "space_group": "Pmmm", "property": "optical response and colour of a metal", "method": {"name": "r²SCAN", "program": "dft", "known_error": "In our tests on 21 metals, its reflectance near 633 nm missed the measured one by 4 percentage points in the median, but by 19 to 28 in copper, TiN and AuAl₂, and in an earlier test by 38 in VN."}, "notes": ["The spectrum is that of independent particles, without local fields or spin–orbit coupling. The free electrons' damping isn't calculated, but taken as 0.1 eV. The transitions between bands are smeared by 0.1 eV, and their lifetimes, which would smooth peaks and dips, are left out.", "A reflectance is a flat surface's at normal incidence, and the colour is that of its mirror reflection in daylight. They and ε are means over polarisations. The film is free-standing and has that mean ε, and the sunlight is AM1.5G. The sphere is far smaller than the wavelength, and a value for a range is a mean over photon energy. The dip is the lowest clear local minimum from 390 to 750 nm, and its place is only rough.", "The lowest plasmon is taken as the first energy at which ε₁ rises through zero with an ε₂ under 2, or under 5 if that zero is sharp. The strongest peak of energy loss can lie far higher. Over 8 eV ε₁ often grazes zero, so the plasmon can be many eV wide, and another zero could have counted. Its energy hasn't been tested against measurement."], "values": {"unscreened_plasma_energy_of_free_electrons_eV": 2.98, "least_unscreened_plasma_energy_over_polarisations_eV": 2.78, "polarisation_of_plasmon_and_onset": "along a", "lowest_plasmon_eV": 15.98, "interband_onset_eV": null, "reflectance_percent": {"450 nm": 52, "550 nm": 62, "633 nm": 61, "650 nm": 60}, "permittivity_at_633_nm": {"ε1": 9.0, "ε2": 37}, "dip_in_reflectance": {"wavelength_nm": 400, "reflectance_percent": 50}, "interband_ε2": {"0.5 eV": 48, "0.75 eV": 38, "1 eV": 33, "1.25 eV": 33, "1.5 eV": 31, "2 eV": 37, "3 eV": 20, "5 eV": 9.0}, "colour_CIELAB": {"L*": 82, "a*": -2, "b*": 8, "C*": 8}, "sunlight_absorbed_by_an_opaque_piece_percent": 42, "daylight_through_a_10_nm_film_percent": 13, "width_of_hyperbolic_range_eV": 0.0, "absorption_of_a_small_sphere_in_water_um2_per_um3": {"400 to 700 nm": 11, "700 to 1350 nm": 3.2}, "mean_interband_ε2_from_800_to_2500_nm": 36}, "structure": {"cell": {"a": 3.419, "b": 4.063, "c": 4.17}, "sites": [["Zr", "1a", 0, 0, 0], ["Ni", "1d", 0.5, 0, 0.5], ["Ru", "1f", 0.5, 0.5, 0], ["Zn", "1g", 0, 0.5, 0.5]], "relaxed_in": "r²SCAN", "starting_structure": "a calculated one from the Alexandria database"}, "ground_state": {"method": "r²SCAN", "program": "dft", "energy_above_hull_meV_per_atom": 66, "magnetic_order": "none"}, "notes_on_the_results": {"notes": ["The free electrons' plasma energy is 2.98 eV (3.3 along a, 2.8 along b and 2.8 along c). The plasmon is given for light polarised along a, where the crystal conducts best. That polarisation's ε₁ first rises through zero at 0.32 eV, but with an ε₂ of 125 that is too damped to count as a plasmon. The lowest zero that is sharp, or has little loss, is the plasmon at 15.98 eV.", "Up to 8 eV, the mean ε₂ of the transitions between bands has a local peak of 37 at 2.0 eV. For light polarised along a, the ε₂ of the transitions between bands is already over 1 at 0.3 eV, the lowest energy that is looked at, so no onset is given. A clear window, in which it stays under 1 just above the plasmon, is looked for only where the plasmon lies under 5 eV.", "At 633 nm, depending on the polarisation, it reflects 58% along a, 63% along b and 61% along c, a contrast of 5 points.", "The absorption of a small sphere of it in water has no strong, clear peak between 0.5 and 5 eV, but rises to 54 μm² per μm³ by 5 eV. The sphere's plasmon needs ε₁ near −3.5 and a small ε₂.", "From 1.99 eV to 2.91 eV, ε₁ is negative for one polarisation and positive for another, and that is the widest of several such stretches. But to count as hyperbolic it has to be larger in size than ε₂ in both, and no such range is 0.05 eV wide. Within that stretch it comes nearest at 2.64 eV, where ε is 6.8 + 22i along a, −6.0 + 20i along b and −1.1 + 15i along c."]}, "run_times": {"this_property": ["r²SCAN single point with independent-particle optics (4 atoms, 1,008 k-points, 504-point k-mesh for the optics, 65 bands, k·p interpolation between the k-points): 42 s on 4 vCPUs (AMD EPYC)."]}}